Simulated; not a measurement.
{"material": "amorphous SiO₂/largely crystalline HfO₂ with an oxide layer of Sn, at 10.9×10¹⁴ cations/cm²", "family": "thinner and thicker dipole layers between amorphous silica and largely crystalline hafnia", "design": {"dopant": "Sn", "codopant": null, "share": 50, "cations": 12}, "added_cations_1e14_per_cm2": {"Sn": 10.88}, "method": "Learned potentials made this structure. NEP89 quenched the two films, and PET-MAD relaxed them, and then, with every mass set to 25 u, melted the middle of the stack at 5000 K, held it at 3200 K for 4.5 ps, cooled it to 1400 K in 9 ps and then to 100 K, and relaxed it. r²SCAN at 500 eV (PAW, Γ point, dipole correction) then relaxed it for up to 12 steps, towards 0.12 eV/Å. Atoms tagged 0 stayed where the potentials put them, and those tagged 2 moved as one body. The undoped stacks' and crystalline oxides' values were calculated beforehand in the DFT code, with the same PAW files. A threshold shift is the vacuum step of a blank, which is the same stack with a layer of HfO₂, less this stack's. The blank's layer has as many cations as this one. What HSE06 adds to the blank is taken from a blank with eight. No cell was tested for whether bonds still join the silica to the hafnia.", "check_against_measurements": "At this dose the method failed its check. With La, Al and Y, mean shifts from the blank were 0.37 V off, where predicting no shift gives 0.29, though the three came out in the measured order. From the stack with no layer, which wasn't the check's zero, they were 0.20 V off. The measured values were interpolated or scaled from other doses, and the other elements and quantities are unchecked at this one. No measured shift was compared for Sn.", "limits": "There is no silicon channel, gate metal or fixed charge, and the layer was put at the interface by hand. The potentials have no explicit long-range electrostatics. PET-MAD's energies favour large dipoles more than r²SCAN's do, so it probably exaggerates differences between layers. The slab's free faces can set its gap. The melt's height is fixed by an assumed volume for each oxide, which the added thickness mostly repeats.", "note": "This is one small glass. Its step scatters from glass to glass by 0.6 to 1.2 V, depending on the layer, so only the mean of many is a prediction. A state's shares are as the DFT code divides it among the atoms, and another division would give other shares.", "zero_of_the_shifts": "The blank only adds HfO₂ to HfO₂, which should shift nothing, yet its vacuum step lies 0.41 ± 0.05 V from that of the stack with no layer, for an unknown cause. So the zero of these shifts is unsure by about that much, and those from the blank were mostly more negative than the measured ones.", "threshold_shift_of_all_cells_V": {"mean": 0.073, "standard_error": 0.07, "cells": 122, "mean_from_the_stack_with_no_layer": 0.473}, "r2SCAN": {"vacuum_step_hafnia_less_silica_eV": -2.865, "slab_gap_eV": 2.665, "highest_filled_state_shares": {"Si": 0.03, "O": 0.96, "Hf": 0.0, "Sn": 0.0}, "lowest_empty_state_shares": {"Si": 0.01, "O": 0.6, "Hf": 0.04, "Sn": 0.35}, "threshold_shift_V": 0.614, "largest_force_left_eV_per_angstrom": 0.104, "dopants": {"Sn": {"effective_coordination_number": 5.14, "oxygen_bond_angstrom": 2.037, "share_of_its_oxygens_on_Si": 0.23, "share_of_its_oxygens_on_Hf": 0.61}}, "Si_O_Si_bridges": 43, "oxygens_on_one_Si": 10, "O_O_bonds": 0}, "structure_from_the_learned_potentials": {"cell_angstrom": [10.5, 10.5, 31.0], "elements": "Si O O O O Si Si O O O Si O Si O O Si Si O Si Si O O O O O O O Si O O Si O O O O O O O Si O Si Si O O Si O Si O O O O Si O O O O Si O O O Si O O Si O O Si O O Si Si Si O Hf Hf O O O O O O O O Hf O Hf O O O O O Hf O Hf O Hf O O O O O Hf Hf O O Hf Hf O O O O O Hf Hf O O O O Hf Hf O O O O Hf Hf O O O O Hf Hf O O Hf Hf O Hf Hf O O O Hf O Sn O O Sn O O O Sn O O Sn Sn Sn O Sn O O O O Sn O O O O O O O Sn O O O Sn Sn O O Sn", "tags": "000001011011011100101010101100101100001101100101011011011110000110100100221222121111112221212121122121112212111222111122122112111222222112212211111111111111111111111111111111111111", "positions_angstrom": [[2.89, 8.423, 5.996], [7.888, 6.806, 6.344], [8.286, 2.009, 7.323], [9.665, 8.575, 5.848], [4.387, 8.602, 5.421], [4.523, 10.187, 12.759], [6.776, 9.222, 8.878], [6.183, 8.056, 9.828], [0.526, 4.321, 13.279], [8.072, 8.752, 8.014], [2.245, 1.077, 14.125], [10.356, 5.281, 10.85], [1.938, 3.24, 7.063], [0.242, 10.412, 10.886], [2.318, 5.999, 18.52], [8.886, 5.328, 10.156], [1.843, 8.073, 8.537], [3.144, 2.26, 6.584], [4.654, 6.099, 12.186], [1.388, 6.0, 6.538], [6.106, 2.395, 10.858], [4.971, 0.527, 5.831], [1.416, 8.54, 12.811], [1.742, 9.541, 5.639], [8.191, 3.954, 10.656], [8.966, 5.626, 8.533], [8.036, 6.544, 10.809], [7.391, 2.986, 11.685], [0.643, 9.047, 7.996], [0.4, 2.81, 6.759], [0.548, 1.354, 10.287], [2.182, 4.626, 6.3], [2.183, 1.59, 10.238], [7.098, 3.734, 13.077], [7.006, 9.18, 5.586], [5.868, 2.868, 6.275], [1.496, 6.551, 8.07], [10.315, 5.756, 6.241], [2.555, 8.222, 11.638], [7.229, 10.399, 9.909], [8.16, 8.385, 6.42], [7.436, 0.12, 11.538], [8.415, 9.527, 12.238], [10.125, 0.452, 6.368], [8.85, 5.644, 6.909], [4.171, 3.507, 9.821], [0.329, 9.528, 6.458], [1.982, 8.145, 10.126], [4.987, 1.571, 8.335], [8.154, 1.549, 11.902], [5.381, 5.684, 10.742], [9.874, 1.693, 7.34], [3.584, 0.967, 13.195], [5.882, 7.224, 12.433], [2.157, 7.042, 5.561], [3.205, 6.8, 12.033], [6.477, 6.916, 10.916], [0.029, 2.658, 11.134], [0.84, 0.995, 13.39], [5.635, 9.435, 7.751], [4.702, 1.822, 6.742], [6.578, 3.609, 8.637], [3.113, 8.473, 7.613], [0.601, 4.087, 11.68], [2.334, 2.448, 15.034], [1.97, 3.516, 8.648], [2.654, 3.14, 10.039], [10.328, 1.296, 8.825], [8.047, 4.34, 6.445], [5.487, 2.719, 9.421], [7.188, 3.207, 7.167], [5.518, 9.542, 6.138], [3.449, 1.994, 23.751], [10.449, 0.524, 25.145], [3.487, 9.962, 21.406], [6.945, 1.994, 23.756], [5.194, 4.481, 25.521], [5.2, 6.922, 25.572], [3.108, 8.257, 16.478], [5.201, 9.731, 25.518], [2.099, 2.574, 17.983], [0.363, 3.411, 19.791], [5.088, 6.63, 18.227], [3.622, 6.345, 16.816], [5.279, 0.715, 21.685], [1.564, 7.344, 20.04], [10.446, 4.522, 23.564], [10.443, 7.245, 23.759], [10.454, 9.773, 23.56], [8.62, 8.606, 21.763], [1.702, 9.728, 25.515], [6.844, 6.814, 16.8], [3.446, 4.522, 23.566], [3.325, 4.582, 21.561], [10.447, 1.996, 23.758], [6.826, 5.056, 21.505], [5.161, 8.604, 21.919], [3.447, 7.243, 23.762], [8.695, 4.481, 25.52], [8.151, 7.502, 15.584], [6.951, 7.241, 23.753], [10.479, 4.664, 21.437], [8.773, 7.131, 19.783], [3.414, 3.306, 20.087], [1.701, 1.67, 25.568], [3.45, 0.524, 25.143], [8.871, 2.085, 20.091], [8.693, 6.926, 25.579], [8.784, 5.773, 21.492], [10.487, 0.86, 19.822], [8.988, 3.233, 21.8], [3.453, 9.768, 23.561], [6.947, 5.775, 25.148], [8.695, 3.111, 24.047], [5.211, 3.451, 21.939], [10.454, 5.898, 19.531], [1.76, 5.896, 21.41], [7.17, 4.719, 16.103], [6.946, 0.526, 25.147], [8.697, 8.361, 24.044], [3.311, 8.414, 19.908], [1.695, 4.478, 25.52], [8.701, 9.734, 25.512], [6.914, 6.85, 20.531], [5.204, 2.222, 20.236], [1.696, 8.359, 24.044], [6.954, 3.668, 20.082], [1.636, 3.363, 21.99], [3.624, 0.821, 19.825], [5.195, 1.674, 25.574], [5.196, 3.113, 24.046], [5.2, 8.359, 24.045], [1.691, 6.92, 25.574], [6.948, 9.771, 23.563], [10.442, 5.774, 25.15], [6.912, 10.004, 21.448], [7.873, 5.797, 18.326], [1.698, 3.112, 24.044], [3.444, 5.773, 25.151], [1.657, 8.583, 21.864], [8.695, 1.674, 25.573], [6.948, 4.519, 23.565], [10.398, 9.924, 21.4], [6.042, 9.276, 19.678], [5.892, 4.34, 14.553], [5.905, 8.804, 16.776], [0.192, 4.461, 16.398], [10.3, 9.914, 12.718], [4.693, 0.669, 17.163], [4.493, 4.939, 13.277], [10.425, 8.483, 19.915], [5.114, 7.511, 20.034], [2.068, 6.392, 15.133], [4.747, 9.26, 14.068], [7.211, 3.902, 17.938], [4.335, 9.704, 15.897], [6.765, 10.153, 18.016], [0.425, 8.291, 16.942], [1.442, 8.333, 15.201], [6.992, 1.044, 19.595], [8.74, 2.777, 18.224], [1.747, 0.575, 21.563], [4.814, 5.859, 21.174], [1.542, 4.403, 14.947], [5.961, 0.077, 12.2], [2.166, 4.085, 11.251], [8.097, 8.373, 18.23], [10.2, 9.23, 14.615], [8.636, 0.588, 21.539], [5.339, 3.088, 18.205], [2.392, 10.306, 15.204], [9.157, 8.963, 16.408], [3.071, 4.438, 16.405], [8.219, 0.175, 16.779], [3.689, 9.368, 11.639], [1.008, 4.454, 18.149], [3.871, 2.575, 16.815], [5.227, 6.18, 15.63], [5.172, 2.717, 15.343], [1.839, 1.876, 19.962]]}, "structure_after_r2SCAN": {"cell_angstrom": [10.5, 10.5, 31.0], "elements": "Si O O O O Si Si O O O Si O Si O O Si Si O Si Si O O O O O O O Si O O Si O O O O O O O Si O Si Si O O Si O Si O O O O Si O O O O Si O O O Si O O Si O O Si O O Si Si Si O Hf Hf O O O O O O O O Hf O Hf O O O O O Hf O Hf O Hf O O O O O Hf Hf O O Hf Hf O O O O O Hf Hf O O O O Hf Hf O O O O Hf Hf O O O O Hf Hf O O Hf Hf O Hf Hf O O O Hf O Sn O O Sn O O O Sn O O Sn Sn Sn O Sn O O O O Sn O O O O O O O Sn O O O Sn Sn O O Sn", "tags": "000001011011011100101010101100101100001101100101011011011110000110100100221222121111112221212121122121112212111222111122122112111222222112212211111111111111111111111111111111111111", "positions_angstrom": [[2.89, 8.423, 5.996], [7.888, 6.806, 6.344], [8.286, 2.009, 7.323], [9.665, 8.575, 5.848], [4.387, 8.602, 5.421], [4.532, 10.054, 12.64], [6.776, 9.222, 8.878], [6.232, 8.07, 9.878], [0.447, 4.224, 13.222], [8.072, 8.752, 8.014], [2.227, 0.886, 14.032], [10.373, 5.223, 10.811], [1.938, 3.24, 7.063], [0.281, 10.33, 10.83], [2.366, 5.698, 18.355], [8.901, 5.27, 10.125], [1.843, 8.073, 8.537], [3.144, 2.26, 6.584], [4.645, 5.953, 12.069], [1.388, 6.0, 6.538], [6.142, 2.34, 10.831], [4.971, 0.527, 5.831], [1.489, 8.459, 12.784], [1.742, 9.541, 5.639], [8.257, 3.853, 10.576], [8.966, 5.626, 8.533], [8.027, 6.434, 10.825], [7.456, 2.904, 11.61], [0.643, 9.047, 7.996], [0.4, 2.81, 6.759], [0.573, 1.29, 10.256], [2.182, 4.626, 6.3], [2.203, 1.538, 10.202], [7.178, 3.69, 12.985], [7.006, 9.18, 5.586], [5.868, 2.868, 6.275], [1.496, 6.551, 8.07], [10.315, 5.756, 6.241], [2.594, 8.121, 11.581], [7.232, 10.419, 9.876], [8.16, 8.385, 6.42], [7.45, 0.057, 11.497], [8.418, 9.431, 12.161], [10.125, 0.452, 6.368], [8.85, 5.644, 6.909], [4.183, 3.464, 9.862], [0.329, 9.528, 6.458], [1.925, 8.084, 10.127], [4.987, 1.571, 8.335], [8.187, 1.465, 11.885], [5.36, 5.662, 10.597], [9.874, 1.693, 7.34], [3.551, 0.79, 13.09], [5.881, 7.037, 12.417], [2.157, 7.042, 5.561], [3.212, 6.693, 11.977], [6.48, 6.851, 10.883], [0.041, 2.568, 11.127], [0.79, 0.856, 13.364], [5.635, 9.435, 7.751], [4.702, 1.822, 6.742], [6.578, 3.609, 8.637], [3.113, 8.473, 7.613], [0.591, 4.011, 11.625], [2.348, 2.257, 14.92], [1.97, 3.516, 8.648], [2.663, 3.094, 10.018], [10.328, 1.296, 8.825], [8.047, 4.34, 6.445], [5.498, 2.702, 9.411], [7.188, 3.207, 7.167], [5.518, 9.542, 6.138], [3.438, 1.633, 23.508], [10.438, 0.162, 24.902], [3.492, 9.631, 21.168], [6.934, 1.632, 23.513], [5.183, 4.12, 25.278], [5.189, 6.561, 25.329], [3.11, 8.034, 16.335], [5.19, 9.369, 25.275], [2.107, 2.279, 17.776], [0.353, 3.085, 19.56], [5.123, 6.336, 18.014], [3.636, 6.119, 16.622], [5.275, 0.38, 21.458], [1.56, 7.025, 19.838], [10.435, 4.16, 23.321], [10.432, 6.884, 23.516], [10.443, 9.411, 23.317], [8.61, 8.266, 21.542], [1.69, 9.366, 25.272], [6.878, 6.53, 16.606], [3.435, 4.161, 23.323], [3.319, 4.254, 21.327], [10.436, 1.635, 23.515], [6.816, 4.729, 21.278], [5.156, 8.26, 21.692], [3.436, 6.881, 23.519], [8.684, 4.12, 25.277], [8.21, 7.218, 15.423], [6.94, 6.879, 23.51], [10.469, 4.325, 21.211], [8.769, 6.803, 19.565], [3.41, 2.981, 19.849], [1.69, 1.308, 25.325], [3.439, 0.162, 24.9], [8.868, 1.75, 19.845], [8.682, 6.564, 25.336], [8.778, 5.428, 21.255], [10.496, 0.534, 19.588], [8.989, 2.882, 21.558], [3.442, 9.406, 23.318], [6.936, 5.414, 24.905], [8.684, 2.75, 23.804], [5.2, 3.113, 21.699], [10.475, 5.582, 19.318], [1.749, 5.547, 21.196], [7.142, 4.466, 15.934], [6.935, 0.164, 24.904], [8.686, 8.0, 23.801], [3.308, 8.084, 19.692], [1.684, 4.116, 25.277], [8.69, 9.373, 25.269], [6.91, 6.534, 20.328], [5.199, 1.898, 20.006], [1.685, 7.997, 23.801], [6.958, 3.354, 19.859], [1.635, 2.999, 21.739], [3.612, 0.496, 19.6], [5.184, 1.313, 25.331], [5.185, 2.752, 23.803], [5.189, 7.998, 23.802], [1.68, 6.558, 25.331], [6.936, 9.41, 23.32], [10.431, 5.412, 24.907], [6.907, 9.661, 21.217], [7.91, 5.484, 18.125], [1.687, 2.75, 23.801], [3.433, 5.412, 24.908], [1.65, 8.235, 21.637], [8.684, 1.312, 25.33], [6.937, 4.157, 23.322], [10.393, 9.593, 21.163], [5.995, 8.975, 19.457], [5.856, 4.153, 14.366], [5.906, 8.521, 16.556], [0.205, 4.227, 16.254], [10.301, 9.794, 12.627], [4.756, 0.429, 16.962], [4.459, 4.723, 13.085], [10.421, 8.161, 19.7], [5.115, 7.186, 19.816], [2.057, 6.196, 15.0], [4.7, 9.058, 13.904], [7.211, 3.606, 17.727], [4.333, 9.459, 15.736], [6.733, 9.866, 17.802], [0.444, 8.062, 16.784], [1.454, 8.152, 15.038], [6.98, 0.726, 19.38], [8.718, 2.45, 17.988], [1.742, 0.222, 21.325], [4.809, 5.524, 20.94], [1.548, 4.211, 14.802], [5.984, 0.008, 12.182], [2.164, 4.009, 11.253], [8.074, 8.084, 18.061], [10.184, 9.022, 14.486], [8.628, 0.243, 21.28], [5.337, 2.81, 18.007], [2.388, 10.119, 15.111], [9.169, 8.705, 16.249], [3.081, 4.217, 16.251], [8.209, -0.108, 16.614], [3.748, 9.244, 11.486], [1.06, 4.16, 17.97], [3.876, 2.331, 16.605], [5.234, 5.953, 15.421], [5.177, 2.506, 15.144], [1.835, 1.556, 19.742]]}, "run_times": ["melt and quench of 2 cells with the learned potential PET-MAD, 64 runs (180 atoms): 2,368 to 6,278 s each on 4 vCPUs (AMD EPYC, Intel Xeon).", "r²SCAN relaxation, 126 runs (180 atoms): 95 to 953 s each on 16 vCPUs (AMD EPYC, Intel Xeon).", "HSE06 single point, 4 runs (180 atoms): 495 to 912 s each on 16 vCPUs (AMD EPYC, Intel Xeon)."]}